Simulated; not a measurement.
{"film": "Rh", "face": "Rh(211)", "precursor": "Rh(EtCp)(chd)", "co_reactants": ["H2"], "abbreviations": {"EtCpH": "1-ethylcyclopentadiene, C7H10", "EtCp": "ethylcyclopentadienyl, C7H9", "chd": "1,3-cyclohexadiene, C6H8", "C6H6": "benzene, C6H6"}, "about": "A calculated cycle of thermal atomic layer deposition (ALD), in growth on one face of the film itself, so it says nothing of nucleation on another material. Its values are calculated, and use a measurement only where they say so. The precursor and the process may never have been tried, and volatility wasn't calculated. * marks an adsorbed species, (g) a gas and (s) a solid. Formulas show which atoms are joined, and no multiple bonds.", "caveat": "In rev-vdW-DF2's tests of this slab with Cl, CO and an adatom, a finer k-mesh than the energies' moved an energy of adsorption by up to 0.02 eV (1.3%), a wider cell (where the site was the same) by 0.006 eV (0.4%), and more held layers by 0.03 eV (1.7%), where the percentages are of those energies' mean size. The clean slab has no moment in rev-vdW-DF2, but r²SCAN+rVV10 has a magnetic state that is 2 meV an atom lower, which isn't used.", "series": ["Thermal ALD on Rh(211) with H2, in which the metal's precursor changes", "Thermal ALD on Rh(211) from Rh(EtCp)(chd), in which the co-reactant changes", "Thermal ALD from Rh(EtCp)(chd) and H2, in which the film or its face changes"], "conditions": "Rh(EtCp)(chd) at 10 Pa for 2 s, then H2 at 100 Pa for 10 s, each followed by 5 s in vacuum.", "method": {"slab": "The slab was cut from the crystal at rev-vdW-DF2's lattice (a = 3.811 Å), and is 8.4 Å thick, with its lowest 50% of atoms held. It has (111) terraces three atoms wide, between (100) steps.", "dft": "Plane-wave PAW DFT in our DFT code. Each adsorbed fragment and each step was calculated alone on a slab about 11 to 14 Å wide. Learned potentials proposed poses and paths, and rev-vdW-DF2 gave the structures and the adsorbates' harmonic vibrations. r²SCAN+rVV10, optB88-vdW and RPBE are single points on those. optB88-vdW is close kin to rev-vdW-DF2, so their agreement shows little. RPBE has no dispersion, and can leave a molecule unbound on those structures, which acts as a false barrier to its landing, so its kinetics means little for bulky precursors.", "network": "The steps were listed by rule: the loss of each ligand, the scissions of small fragments, chosen transfers of H and of ligands, and the ways to volatile products. A step outside that list may be faster. A metal complex or silane that any of our cycles doses is taken only in the pose in which it lands, even where a step makes it on the face. Some have a form that is lower by 0.2 to about 2 eV, so such a step can be far too slow. A larger ligand breaks down only by the one or two routes that a rough search with the learned potential PET-MAD found easiest, and takes H in one order. That choice matters: for one Ru precursor, adding other cycles' carbon fragments cut the growth 7 to 600 times, and the precursor's own deposition thousands of times.", "rates": "Harmonic transition-state theory, on the adsorbates' own modes less a saddle's lowest, with those under 50 cm⁻¹ raised to that, and ideal gases with their full entropy. There's no tunnelling, and equivalent paths count once. Diffusion and a molecule's landing in its adsorbed state are assumed to have no barrier. An atom joins or leaves a solid, with no barrier, as a bare adatom. On a flat face a lone one usually lies well above the solid, so the last ligand may leave more easily at a real step or island. A metal atom can also do so with one of the face's O, as at a kink, and in a further run with one halogen. Either can give etching, which may or may not be real. Where DFT's layers of a compound film's own elements, or of Al or Zn, gather into islands, atoms also pass straight between those and the solids, which can speed etching as well as growth, though a step's values are a lone adatom's. Other atoms first have to leave theirs.", "simulation": "Our own mean-field rate equations, with 15 sites a nm² and nothing fitted to measurements, ran from the clean face for up to 100 cycles. Residues can go on building up for thousands, so even a growth that isn't marked as still changing may later fall, or stop. By-products never return, one with a metal, Si or B but no C or H leaves no faster than its vapour pressure in that functional allows (where it isn't also a reactant, and the calculated solids and 100 Pa of O2 can make it up; RPBE's is often many powers of ten above the others', and can give false etching), and the face keeps its structure. In a cycle, residues stay on top and block the face, and a solid that their chemical potentials favour is only noted. The precursor was also run by itself, on the steps that all its cycles on this face share, and once more with its metal's carbides, nitrides, oxides and phosphides free to grow and one atomic layer of the film within reach. Any carbon of its own can also become graphite, with no barrier, in a third such run, and in no other. In those three its own O, and its N except on a nitride, are crowded as its other fragments are. No other solid has a surface of its own, so the model can miss the growth of an oxide that ends a real window. The cycles ended sooner only where they repeated exactly, or were very slow to integrate. Any others are marked as still changing if their deposit varied by over 5% plus 0.005 atoms a nm² in the last 30, unless they swing. A swing's mean can depend on the time steps. Bare foreign adatoms that are under 1e-20 a site name no solid, unless the face also holds islands of them, or bare carbon chains.", "crowding": "A fragment's binding weakens as in DFT's layers of it, or of one with the same two or more atoms other than H, and steeply beyond the densest, which a small cell can make too sharp for a large ligand. Any other, and NH3, is raised by the layer's spreading pressure times its van der Waals footprint, and if it's volatile by at most its binding. Any attraction in DFT's layers is left out, unless single atoms gather into islands. A gas with a calculated vapour pressure counts as volatile above 1e-4 Pa, a sharp switch that can itself start or stop the growth. Only this cycle's own layers lend their curves, so another cycle on this face may crowd the same fragment differently. A molecule that may lie on top of the layer takes almost no room, so one that evaporates slowly can pile up past a layer. A metal complex's saddle is raised as its reactants are, and any other by the mean of its two sides. There are no hydrogen bonds between unlike species, so NH3 and H2O are hindered too much. In 5678 of our rev-vdW-DF2 calculations of a fragment or a saddle in a layer of another, made after this rule was chosen, the mean rise was 0.52 eV, and 0.80 eV by this rule, whose mean error was 0.50 eV (77% of the rises' mean size). 40% of those layers were of O, CO, Cl or F, and 75% on pure metals. A full layer can jam, since a step's products need their whole size in it, which can give a false lack of growth. Growth can be very sensitive to those sizes: making one residue 7% smaller cut one cycle's a hundredfold, and giving fragments that differ only in H their own sizes, in place of one, moved some onsets by over 200 K, in several functionals alike. The model also assumes that H crowds only H, that bare metal atoms crowd only each other, that a co-reactant's own O, N, halogen, Si, B, Al or Zn species crowd only each other (but for O beside a halide or oxide precursor), and that all the rest crowd each other. In DFT's layers those groups do crowd each other. The assumption stands in for a real layer's defects and for reactions on top of it, so the groups' amounts can add up to more than a real face holds. One further run has a single group. Where a layer was calculated in two cells, and its lone fragment binds more strongly in the wider one than in the narrower, that gain is left out, as is any smaller repulsion."}, "checks_against_measurements": ["This model missed our pass mark against published processes (70% of each outcome right, and temperatures within 50 K, better than guessing their median and 75% in order). So did an earlier version, whose cases guided its changes. It ran at its own doses, on flat faces, and is fitted to no case, but wasn't built blind to any. Growth counted, self-limited or not, at any temperature that the paper tried, unless one foreign solid stayed favoured. The figures are rev-vdW-DF2's. Its new cases are too few for a pass. Of 6 processes that grew the metal, it grew it in 3, but all of those are just old cases with one more dose. In 6 that grew an oxide or a nitride, it grew no metal, but nothing else either. For 7 precursors, its temperatures of decomposition were a mean 219 K from the published ones (42% of the absolute temperature; +162 K with its sign), or 120 K (23%; +40 K) if their carbon can become graphite, against 85 K for guessing their median. Many of the published ones are only upper bounds, and one is disputed. On the old cases, which are no test of the changes, it grew the metal in 19 of the 24 that did (RPBE in 4, and rev-vdW-DF2 in 2 if every adsorbate crowds every other), and wrongly in 3 of the 11 that didn't. It was off by 78 K (16%; +58 K) in 18 lowest reported temperatures of growth, against 47 K for guessing, and by 267 K (50%; +255 K) in 8 of decomposition, or 126 K (24%; +37 K) with graphite, against 86 K. Temperatures outside 50 to 650 °C count as those ends, and without graphite 9 of the 15 precursors didn't decompose below 650 °C. Most of the processes that grew the metal burn the ligands of Ru, Rh or Ir, and none confirms the model's growth from a chloride, or of a silicide or an aluminide.", "Against the tabulated enthalpies of 26 whole reactions of 12 precursors (halides, carbonyls and RuO₄), for each molecule of precursor, the mean absolute error was 1.57 eV (47% of the mean size) in rev-vdW-DF2, 1.59 (47%) in r²SCAN+rVV10, 1.94 (57%) in optB88-vdW and 1.76 (52%) in RPBE. Every one was too far uphill in every method, so the methods' spread doesn't show this error. VASP repeated three of them in all but RPBE, and was a further 0.05 to 0.36 eV uphill (2% to 13% of the error). In rev-vdW-DF2, 93 differences between them of over 0.3 eV (5.1 on average) were 15% off, and 95% had the right sign. So rev-vdW-DF2 missed our pass mark (0.5 eV and 15%). For 3 that burn two precursors' ligands, the mean absolute error was 5.53 eV (8.9% of the mean size) in rev-vdW-DF2, 4.46 (7.1%) in r²SCAN+rVV10, 5.67 (9.1%) in optB88-vdW and 4.88 (7.8%) in RPBE. So rev-vdW-DF2 missed our pass mark (the same).", "Against 15 barriers of small molecules on Ru, Rh, Ir and NiAl, derived from measurements (three are those of functionals that match molecular beams, one of them RPBE), the mean absolute error was 0.41 eV (46% of the mean size) in rev-vdW-DF2, 0.50 (55%) in r²SCAN+rVV10, 0.35 (39%) in optB88-vdW and 0.16 (18%) in RPBE. On average rev-vdW-DF2 put the 7 from the gas 0.56 eV (77%) too low, the 5 splittings on the surface 0.29 eV (31%) too low and the 3 recombinations 0.28 eV (22%) too high. In rev-vdW-DF2, 29 differences between them of over 0.2 eV (0.87 on average) were 58% off, and 86% had the right sign. So rev-vdW-DF2 missed our pass mark (0.2 eV and 25%, with differences under 50% off and 85% right in sign). RPBE met it. Trends between faces are barely tested. No measured case had a halogen, a precursor or a large ligand, or was on Mo or a silicide.", "Against 9 binding energies of H, O and small molecules on Ru, Rh and Ir, derived from measurements, the mean absolute error was 0.33 eV (29% of the mean size) in rev-vdW-DF2, 0.49 (43%) in r²SCAN+rVV10, 0.33 (29%) in optB88-vdW and 0.29 (25%) in RPBE. In rev-vdW-DF2, all of them were too strong. RPBE's error is mostly that of NH₃ and two alkanes, which it binds too weakly or not at all. In rev-vdW-DF2, 7 differences between them of over 0.2 eV (0.61 on average) were 25% off, and 100% had the right sign. So rev-vdW-DF2 missed our pass mark (0.2 eV and 25%, with differences under 50% off and 85% right in sign). Trends between faces are barely tested. No measured case had a halogen, a precursor or a large ligand, or was on Mo or a compound."], "this_network": {"fragments": 76, "steps": {"with a saddle": 94, "with an estimated top": 1}, "layers": 8}, "how_steps_are_given": "Each functional's list is the reaction energy and the barrier (electronic, in eV), and log10 of the rate constant per second at 200, 300 and 400 °C. All are for the bare face, and count from reactants that lie apart, so crowding changes them. A rate is the constant times each reactant's coverage, and a landing's is for one site at its dose's pressure. The bonds and the prefactor are rev-vdW-DF2's, and the prefactor goes with the electronic barrier at 300 °C. The lists of fastest steps rank only scissions, chosen transfers and desorption, and not additions or most other reverse steps, which may be faster.", "cycle": {"simulation": "rev-vdW-DF2's at 375 °C", "outcome": "self-limited growth", "its last cycle's balance for each Rh atom, to two figures, without traces but with side reactions, which an endless supply of gas can make huge": "Rh(EtCp)(chd)(g) + 13 H2(g) → Rh(s) + 0.086 chd(g) + 0.32 C6H6(g) + 0.079 C2H4(g) + 10 CH4(g)", "route": "One closed route along that cycle's net flows, for one unit of Rh. Others run beside it, so its net reaction needn't be the balance.", "net": {"reaction": "Rh(EtCp)(chd)(g) + 35/2 H2(g) → Rh(s) + 13 CH4(g)", "electronic energy, and free energy at 200, 300 and 400 °C with each gas at 1 bar, in eV": {"rev-vdW-DF2": [-13.71, -8.89, -8.41, -7.87], "r²SCAN+rVV10": [-15.4, -10.57, -10.09, -9.55], "optB88-vdW": [-13.72, -8.89, -8.41, -7.87], "RPBE": [-15.45, -10.63, -10.15, -9.61]}, "agreement": "The functionals agree on the sign at 300 °C, where they differ by up to 1.74 eV, or 19% of its mean size.", "by_other_methods": {"about": "Enthalpy at 298 K, partly from measurement. The gases and the solid's free atoms are in each method, in Gaussians, with rev-vdW-DF2's vibrations. The atoms condense by their elements' measured enthalpies of sublimation (CRC Handbook, 2000), and a compound forms from its elements in rev-vdW-DF2. It has no spin–orbit coupling, whose lowering of a heavy atom would put deposition further downhill. No rate or simulation uses it. Against the tabulated enthalpies of 12 reductions of gaseous halides and oxides by H₂, the mean absolute error was 0.46 eV (20% of the mean size) in ωB97M-V, 0.55 (23%) in ωB97M(2) and 0.35 (15%) in CCSD(T). So ωB97M-V missed our pass mark (0.5 eV and 15%). On the 26 reactions by which the slabs' methods were checked, the mean absolute error was 0.72 eV (21% of the mean size) in ωB97M-V, 0.85 (25%) in ωB97M(2) and 0.32 (9.4%) in CCSD(T). On the 3 that burn ligands, the mean absolute error was 1.68 eV (2.7% of the mean size) in ωB97M-V, 1.68 (2.7%) in ωB97M(2) and 0.32 (2.1%) in CCSD(T) (on the 1 that gave a value). No scored case had Rh or Ir.", "enthalpy_at_25_°C_eV": {"CCSD(T)": -12.06, "ωB97M-V": -13.0, "ωB97M(2)": -12.22}}}, "doses": [{"dose": "Rh(EtCp)(chd)", "sum": "Rh(EtCp)(chd)(g) → Rh(s) + CCHCHCC* + 8/3 CCHC* + 37/6 H2(g)", "steps": [{"step": "Rh(EtCp)(chd)(g) → Rh(EtCp)(chd)*", "rev-vdW-DF2": [-3.63, 0.0, 3.7, 3.6, 3.6], "r²SCAN+rVV10": [-4.24, 0.0, 3.7, 3.6, 3.6], "optB88-vdW": [-3.56, 0.0, 3.7, 3.6, 3.6], "RPBE": [-0.45, 0.0, 3.6, 2.6, 2.0]}, {"step": "Rh(EtCp)(chd)* → Rh(EtCp)* + chd*", "note": "Its top is the highest of several saddles.", "rev-vdW-DF2": [-1.78, 0.13, 12.4, 12.6, 12.8], "r²SCAN+rVV10": [-1.86, 0.15, 12.2, 12.5, 12.7], "optB88-vdW": [-1.83, 0.06, 13.0, 13.1, 13.1], "RPBE": [-2.2, 0.04, 13.0, 13.1, 13.1], "bonds_at_the_saddle": "Rh–C 2.62 Å", "log10_prefactor": 13.8}, {"step": "Rh(EtCp)* → Rh(cyclo[C(CHCH3)CHCHCHCH])* + H*", "rev-vdW-DF2": [-0.35, 0.57, 8.2, 9.1, 9.7], "r²SCAN+rVV10": [-0.44, 0.57, 8.2, 9.0, 9.6], "optB88-vdW": [-0.27, 0.65, 7.4, 8.3, 9.1], "RPBE": [-0.13, 0.58, 8.1, 8.9, 9.6], "bonds_at_the_saddle": "C–H 1.43 Å", "log10_prefactor": 14.0}, {"step": "Rh(cyclo[C(CHCH3)CHCHCHCH])* → Rh* + cyclo[C(CHCH3)CHCHCHCH]*", "rev-vdW-DF2": [0.1, 0.47, 8.1, 9.0, 9.6], "r²SCAN+rVV10": [0.11, 0.48, 8.1, 8.9, 9.5], "optB88-vdW": [0.07, 0.46, 8.3, 9.1, 9.7], "RPBE": [0.23, 0.53, 7.5, 8.5, 9.1], "bonds_at_the_saddle": "Rh–C 2.89 Å", "log10_prefactor": 13.2}, {"step": "cyclo[C(CHCH3)CHCHCHCH]* → cyclo[C(CHCH2)CHCHCHCH]* + H*", "rev-vdW-DF2": [-0.35, 0.35, 9.9, 10.3, 10.7], "r²SCAN+rVV10": [-0.42, 0.31, 10.3, 10.7, 11.0], "optB88-vdW": [-0.28, 0.47, 8.6, 9.3, 9.8], "RPBE": [-0.34, 0.44, 9.0, 9.6, 10.0], "bonds_at_the_saddle": "C–H 1.37 Å", "log10_prefactor": 13.4}, {"step": "cyclo[C(CHCH2)CHCHCHCH]* → cyclo[C(CHCH)CHCHCHCH]* + H*", "rev-vdW-DF2": [0.24, 0.75, 6.3, 7.5, 8.3], "r²SCAN+rVV10": [0.16, 0.74, 6.3, 7.5, 8.3], "optB88-vdW": [0.36, 0.85, 5.2, 6.5, 7.5], "RPBE": [0.54, 0.96, 4.0, 5.5, 6.6], "bonds_at_the_saddle": "C–H 1.64 Å", "log10_prefactor": 14.0}, {"step": "cyclo[C(CHCH)CHCHCHCH]* → cyclo[C(CHCH)CCHCHCH]* + H*", "rev-vdW-DF2": [-0.11, 0.56, 9.0, 9.8, 10.3], "r²SCAN+rVV10": [-0.25, 0.49, 9.7, 10.4, 10.8], "optB88-vdW": [0.03, 0.7, 7.4, 8.5, 9.2], "RPBE": [0.29, 0.95, 4.8, 6.3, 7.4], "bonds_at_the_saddle": "C–H 1.58 Å", "log10_prefactor": 14.7}, {"step": "chd* → cyclo[CH2CHCHCHCHCH]* + H*", "rev-vdW-DF2": [-0.32, 0.42, 9.5, 10.1, 10.5], "r²SCAN+rVV10": [-0.4, 0.4, 9.8, 10.3, 10.6], "optB88-vdW": [-0.24, 0.52, 8.5, 9.2, 9.7], "RPBE": [-0.09, 0.6, 7.6, 8.5, 9.1], "bonds_at_the_saddle": "C–H 1.46 Å", "log10_prefactor": 13.8}, {"step": "cyclo[C(CHCH)CCHCHCH]* → cyclo[C(CHC)CCHCHCH]* + H*", "rev-vdW-DF2": [-0.07, 0.6, 7.8, 8.8, 9.5], "r²SCAN+rVV10": [-0.16, 0.6, 7.9, 8.8, 9.5], "optB88-vdW": [-0.02, 0.67, 7.1, 8.2, 8.9], "RPBE": [-0.14, 0.54, 8.5, 9.3, 9.9], "bonds_at_the_saddle": "C–H 1.60 Å", "log10_prefactor": 14.0}, {"step": "cyclo[CH2CHCHCHCHCH]* → C6H6* + H*", "rev-vdW-DF2": [-0.6, 0.38, 10.1, 10.6, 11.0], "r²SCAN+rVV10": [-0.7, 0.34, 10.5, 10.9, 11.3], "optB88-vdW": [-0.55, 0.46, 9.2, 9.8, 10.3], "RPBE": [-0.49, 0.5, 8.7, 9.5, 10.1], "bonds_at_the_saddle": "C–H 1.44 Å", "log10_prefactor": 13.9}, {"step": "cyclo[C(CHC)CCHCHCH]* → cyclo[C(CHC)CCCHCH]* + H*", "rev-vdW-DF2": [0.11, 0.68, 7.3, 8.3, 9.1], "r²SCAN+rVV10": [0.11, 0.73, 6.8, 7.9, 8.7], "optB88-vdW": [0.16, 0.75, 6.5, 7.7, 8.5], "RPBE": [0.15, 0.73, 6.7, 7.9, 8.7], "bonds_at_the_saddle": "C–H 1.57 Å", "log10_prefactor": 14.3}, {"step": "C6H6* → cyclo[CCHCHCHCHCH]* + H*", "rev-vdW-DF2": [0.23, 0.89, 5.6, 7.0, 8.0], "r²SCAN+rVV10": [0.06, 0.78, 6.8, 7.9, 8.8], "optB88-vdW": [0.37, 1.05, 3.9, 5.6, 6.8], "RPBE": [0.63, 1.29, 1.4, 3.5, 5.0], "bonds_at_the_saddle": "C–H 1.58 Å", "log10_prefactor": 14.8}, {"step": "cyclo[C(CHC)CCCHCH]* → CCHCHC(C)CHC*", "rev-vdW-DF2": [-0.38, 0.5, 8.5, 9.3, 9.9], "r²SCAN+rVV10": [-0.46, 0.55, 8.0, 8.9, 9.5], "optB88-vdW": [-0.39, 0.56, 7.9, 8.8, 9.5], "RPBE": [-0.37, 0.55, 8.0, 8.9, 9.5], "bonds_at_the_saddle": "C–C 1.86 Å", "log10_prefactor": 13.7}, {"step": "CCHCHC(C)CHC* → CCHCHCC* + CHC*", "rev-vdW-DF2": [-0.45, 1.13, 2.1, 4.1, 5.5], "r²SCAN+rVV10": [-0.55, 1.18, 1.5, 3.6, 5.1], "optB88-vdW": [-0.35, 1.21, 1.1, 3.3, 4.8], "RPBE": [-0.42, 1.2, 1.3, 3.4, 4.9], "bonds_at_the_saddle": "C–C 2.04 Å", "log10_prefactor": 14.0}, {"step": "cyclo[CCHCHCHCHCH]* → cyclo[CCCHCHCHCH]* + H*", "rev-vdW-DF2": [0.13, 0.75, 6.4, 7.6, 8.4], "r²SCAN+rVV10": [0.21, 0.81, 5.8, 7.1, 8.0], "optB88-vdW": [0.15, 0.81, 5.8, 7.1, 8.0], "RPBE": [0.03, 0.79, 6.0, 7.3, 8.1], "bonds_at_the_saddle": "C–H 1.59 Å", "log10_prefactor": 14.2}, {"step": "cyclo[CCCHCHCHCH]* → cyclo[CCCCHCHCH]* + H*", "rev-vdW-DF2": [0.3, 0.93, 4.8, 6.3, 7.4], "r²SCAN+rVV10": [0.26, 0.91, 5.1, 6.6, 7.6], "optB88-vdW": [0.26, 1.0, 4.1, 5.7, 6.9], "RPBE": [0.07, 1.04, 3.7, 5.4, 6.6], "bonds_at_the_saddle": "C–H 1.70 Å", "log10_prefactor": 14.5}, {"step": "cyclo[CCCCHCHCH]* → CCHCHCHCC*", "rev-vdW-DF2": [-0.63, 0.52, 7.7, 8.6, 9.2], "r²SCAN+rVV10": [-0.79, 0.48, 8.1, 8.9, 9.5], "optB88-vdW": [-0.44, 0.64, 6.4, 7.5, 8.3], "RPBE": [-0.25, 0.76, 5.2, 6.5, 7.4], "bonds_at_the_saddle": "C–C 1.87 Å", "log10_prefactor": 13.2}, {"step": "CCHCHCHCC* → CCHCHCHC* + C*", "rev-vdW-DF2": [-0.65, 1.23, 0.7, 2.9, 4.5], "r²SCAN+rVV10": [-0.75, 1.29, 0.1, 2.5, 4.1], "optB88-vdW": [-0.59, 1.25, 0.5, 2.8, 4.4], "RPBE": [-0.55, 1.14, 1.6, 3.7, 5.2], "bonds_at_the_saddle": "C–C 1.97 Å", "log10_prefactor": 13.8}, {"step": "CCHCHCHC* → CHCHC* + CHC*", "rev-vdW-DF2": [-0.08, 1.17, 1.4, 3.5, 5.0], "r²SCAN+rVV10": [-0.24, 1.15, 1.6, 3.7, 5.1], "optB88-vdW": [-0.01, 1.24, 0.7, 2.9, 4.4], "RPBE": [-0.09, 1.22, 0.9, 3.0, 4.6], "bonds_at_the_saddle": "C–C 2.01 Å", "log10_prefactor": 13.8}, {"step": "CHCHC* → CCHC* + H*", "rev-vdW-DF2": [0.36, 0.97, 4.5, 6.1, 7.2], "r²SCAN+rVV10": [0.32, 0.97, 4.5, 6.1, 7.2], "optB88-vdW": [0.46, 1.09, 3.3, 5.1, 6.4], "RPBE": [0.5, 1.13, 2.9, 4.8, 6.1], "bonds_at_the_saddle": "C–H 1.56 Å", "log10_prefactor": 14.7}, {"step": "CHC* → C2* + H*", "times": "1/3", "rev-vdW-DF2": [0.39, 1.05, 3.4, 5.1, 6.4], "r²SCAN+rVV10": [0.32, 1.05, 3.4, 5.2, 6.4], "optB88-vdW": [0.44, 1.11, 2.7, 4.6, 5.9], "RPBE": [0.48, 1.13, 2.5, 4.5, 5.8], "bonds_at_the_saddle": "C–H 1.56 Å", "log10_prefactor": 14.4}, {"step": "C2* → 2 C*", "times": "1/3", "rev-vdW-DF2": [-0.57, 1.45, -1.9, 0.8, 2.6], "r²SCAN+rVV10": [-0.72, 1.53, -2.7, 0.1, 2.0], "optB88-vdW": [-0.42, 1.48, -2.2, 0.5, 2.3], "RPBE": [-0.5, 1.4, -1.4, 1.2, 2.9], "bonds_at_the_saddle": "C–C 1.93 Å", "log10_prefactor": 13.5}, {"step": "CHC* + C* → CCHC*", "times": "5/3", "rev-vdW-DF2": [0.89, 1.95, -7.6, -3.9, -1.4], "r²SCAN+rVV10": [1.07, 2.07, -8.8, -5.0, -2.3], "optB88-vdW": [0.8, 2.01, -8.2, -4.4, -1.8], "RPBE": [0.83, 1.99, -8.0, -4.3, -1.7], "bonds_at_the_saddle": "C–C 1.80 Å", "log10_prefactor": 13.2}, {"step": "2 H* → H2*, with no saddle by assumption", "times": "37/6", "note": "Many starts of H2* fell apart as they relaxed on the learned potential PET-MAD, so the simulation lets it split and rejoin with no saddle, beside any path that has one. DFT didn't test that.", "reaction_energy_eV": {"rev-vdW-DF2": 0.54, "r²SCAN+rVV10": 0.6, "optB88-vdW": 0.52, "RPBE": 0.48}}, {"step": "H2* → H2(g)", "times": "37/6", "rev-vdW-DF2": [0.59, 0.59, 8.3, 9.3, 10.0], "r²SCAN+rVV10": [0.75, 0.75, 6.5, 7.8, 8.7], "optB88-vdW": [0.52, 0.52, 9.0, 9.8, 10.4], "RPBE": [0.38, 0.38, 10.5, 11.1, 11.5], "log10_prefactor": 14.4}, {"step": "Rh* → Rh(s)", "reaction_energy_eV": {"rev-vdW-DF2": -0.4, "r²SCAN+rVV10": -0.39, "optB88-vdW": -0.38, "RPBE": -0.34}}]}, {"dose": "H2", "sum": "CCHCHCC* + 8/3 CCHC* + 71/3 H2(g) → 13 CH4(g)", "steps": [{"step": "CCHCHCC* → CCHCHC* + C*", "rev-vdW-DF2": [-0.3, 1.31, -0.2, 2.2, 3.9], "r²SCAN+rVV10": [-0.46, 1.33, -0.4, 2.0, 3.7], "optB88-vdW": [-0.18, 1.4, -1.1, 1.4, 3.2], "RPBE": [-0.21, 1.4, -1.1, 1.4, 3.2], "bonds_at_the_saddle": "C–C 2.03 Å", "log10_prefactor": 13.7}, {"step": "CCHCHC* → CCHCC* + H*", "rev-vdW-DF2": [0.57, 1.16, 3.1, 5.0, 6.3], "r²SCAN+rVV10": [0.58, 1.22, 2.5, 4.5, 5.9], "optB88-vdW": [0.7, 1.3, 1.6, 3.7, 5.2], "RPBE": [0.71, 1.31, 1.5, 3.6, 5.2], "bonds_at_the_saddle": "C–H 1.64 Å", "log10_prefactor": 15.2}, {"step": "CCHCC* → CCHC* + C*", "rev-vdW-DF2": [-0.58, 0.91, 3.8, 5.4, 6.6], "r²SCAN+rVV10": [-0.74, 0.92, 3.6, 5.3, 6.5], "optB88-vdW": [-0.57, 0.94, 3.4, 5.2, 6.4], "RPBE": [-0.64, 0.88, 4.0, 5.7, 6.8], "bonds_at_the_saddle": "C–C 1.96 Å", "log10_prefactor": 13.4}, {"step": "H2(g) → H2*", "times": "71/3", "rev-vdW-DF2": [-0.59, 0.0, 5.8, 5.7, 5.7], "r²SCAN+rVV10": [-0.75, 0.0, 5.8, 5.7, 5.7], "optB88-vdW": [-0.52, 0.0, 5.8, 5.7, 5.7], "RPBE": [-0.38, 0.0, 5.8, 5.7, 5.7]}, {"step": "H2* → 2 H*, with no saddle by assumption", "times": "71/3", "note": "Many starts of H2* fell apart as they relaxed on the learned potential PET-MAD, so the simulation lets it split and rejoin with no saddle, beside any path that has one. DFT didn't test that.", "reaction_energy_eV": {"rev-vdW-DF2": -0.54, "r²SCAN+rVV10": -0.6, "optB88-vdW": -0.52, "RPBE": -0.48}}, {"step": "CCHC* + H* → CHCHC*", "times": "11/3", "rev-vdW-DF2": [-0.36, 0.61, 6.5, 7.7, 8.5], "r²SCAN+rVV10": [-0.32, 0.65, 6.1, 7.3, 8.2], "optB88-vdW": [-0.46, 0.63, 6.3, 7.5, 8.4], "RPBE": [-0.5, 0.63, 6.4, 7.5, 8.4], "bonds_at_the_saddle": "C–H 1.56 Å", "log10_prefactor": 13.0}, {"step": "CHCHC* → CHC* + CH*", "times": "11/3", "rev-vdW-DF2": [-0.37, 1.21, 0.7, 2.9, 4.4], "r²SCAN+rVV10": [-0.51, 1.26, 0.2, 2.5, 4.1], "optB88-vdW": [-0.24, 1.28, -0.1, 2.3, 3.9], "RPBE": [-0.22, 1.25, 0.3, 2.5, 4.1], "bonds_at_the_saddle": "C–C 1.70 Å", "log10_prefactor": 13.5}, {"step": "CHC* → CH* + C*", "times": "11/3", "rev-vdW-DF2": [-0.02, 1.45, -1.7, 0.9, 2.8], "r²SCAN+rVV10": [-0.16, 1.52, -2.4, 0.3, 2.3], "optB88-vdW": [0.11, 1.52, -2.4, 0.3, 2.3], "RPBE": [0.09, 1.49, -2.1, 0.6, 2.5], "bonds_at_the_saddle": "C–C 1.91 Å", "log10_prefactor": 13.7}, {"step": "C* + H* → CH*", "times": "17/3", "rev-vdW-DF2": [0.16, 0.88, 4.0, 5.6, 6.7], "r²SCAN+rVV10": [0.24, 0.96, 3.1, 4.9, 6.1], "optB88-vdW": [0.09, 0.9, 3.7, 5.4, 6.5], "RPBE": [0.11, 0.88, 3.9, 5.5, 6.7], "bonds_at_the_saddle": "C–H 1.37 Å", "log10_prefactor": 13.3}, {"step": "CH* + H* → CH2*", "times": "13", "rev-vdW-DF2": [0.55, 0.77, 4.7, 6.1, 7.2], "r²SCAN+rVV10": [0.7, 0.88, 3.5, 5.2, 6.3], "optB88-vdW": [0.4, 0.73, 5.1, 6.5, 7.5], "RPBE": [0.29, 0.64, 6.1, 7.3, 8.2], "bonds_at_the_saddle": "C–H 1.49 Å", "log10_prefactor": 12.9}, {"step": "CH2* + H* → CH3*", "times": "13", "rev-vdW-DF2": [0.07, 0.48, 7.8, 8.7, 9.4], "r²SCAN+rVV10": [0.1, 0.51, 7.4, 8.4, 9.1], "optB88-vdW": [0.07, 0.49, 7.7, 8.6, 9.3], "RPBE": [0.03, 0.45, 8.0, 8.9, 9.6], "bonds_at_the_saddle": "C–H 1.68 Å", "log10_prefactor": 12.9}, {"step": "CH3* + H* → CH4*", "times": "13", "rev-vdW-DF2": [0.29, 0.75, 5.5, 6.9, 8.0], "r²SCAN+rVV10": [0.37, 0.85, 4.5, 6.1, 7.3], "optB88-vdW": [0.2, 0.73, 5.7, 7.2, 8.2], "RPBE": [0.08, 0.65, 6.6, 7.9, 8.8], "bonds_at_the_saddle": "C–H 1.56 Å", "log10_prefactor": 13.5}, {"step": "CH4* → CH4(g)", "times": "13", "rev-vdW-DF2": [0.24, 0.24, 11.2, 11.5, 11.7], "r²SCAN+rVV10": [0.36, 0.36, 9.9, 10.4, 10.8], "optB88-vdW": [0.25, 0.25, 11.1, 11.4, 11.6], "RPBE": [-0.14, 0.0, 13.0, 13.1, 13.1], "log10_prefactor": 13.6}]}]}, "competing_reactions": {"fastest_steps_of_each_reactant_and_ligand": {"Rh(EtCp)(chd)*": [{"step": "Rh(EtCp)(chd)* → Rh(EtCp)* + chd*", "values": "as above"}, {"step": "Rh(EtCp)(chd)* → Rh(chd)* + (EtCp)*", "note": "Its top is the highest of several saddles.", "rev-vdW-DF2": [-1.62, 0.17, 11.6, 11.9, 12.1], "r²SCAN+rVV10": [-1.68, 0.18, 11.5, 11.8, 12.0], "optB88-vdW": [-1.65, 0.09, 12.5, 12.6, 12.7], "RPBE": [-1.93, 0.08, 12.6, 12.7, 12.8], "bonds_at_the_saddle": "Rh–C 2.35 Å", "log10_prefactor": 13.4}, {"step": "Rh(EtCp)(chd)* → Rh(cyclo[CH2CHCHCHCHCH])(EtCp)* + H*", "note": "In DFT further bonds parted beyond its top.", "rev-vdW-DF2": [-1.68, 0.55, 8.8, 9.6, 10.2], "r²SCAN+rVV10": [-1.86, 0.56, 8.7, 9.5, 10.1], "optB88-vdW": [-1.62, 0.63, 7.9, 8.8, 9.5], "RPBE": [-1.75, 0.62, 8.0, 8.9, 9.6], "bonds_at_the_saddle": "C–H 1.51 Å", "log10_prefactor": 14.4}, {"step": "Rh(EtCp)(chd)* → Rh(EtCp)(chd)(g)", "rev-vdW-DF2": [3.63, 3.63, -20.8, -13.9, -9.1], "r²SCAN+rVV10": [4.24, 4.24, -27.3, -19.2, -13.6], "optB88-vdW": [3.56, 3.56, -20.1, -13.3, -8.6], "RPBE": [0.45, 0.45, 13.0, 13.1, 13.1], "log10_prefactor": 18.0}], "H2*": [{"step": "H2* → 2 H*", "rev-vdW-DF2": [-0.54, 0.01, 13.0, 13.1, 13.1], "r²SCAN+rVV10": [-0.6, 0.0, 13.0, 13.1, 13.1], "optB88-vdW": [-0.52, 0.03, 13.0, 13.1, 13.1], "RPBE": [-0.48, 0.02, 13.0, 13.1, 13.1], "bonds_at_the_saddle": "H–H 1.06 Å", "log10_prefactor": 13.2}, {"step": "H2* → H2(g)", "values": "as above"}], "(EtCp)*": [{"step": "(EtCp)* → cyclo[C(CHCH3)CHCHCHCH]* + H*", "rev-vdW-DF2": [-0.36, 0.36, 10.0, 10.5, 10.8], "r²SCAN+rVV10": [-0.47, 0.31, 10.5, 10.9, 11.2], "optB88-vdW": [-0.31, 0.44, 9.1, 9.8, 10.2], "RPBE": [-0.02, 0.5, 8.5, 9.3, 9.8], "bonds_at_the_saddle": "C–H 1.42 Å", "log10_prefactor": 13.6}], "chd*": [{"step": "chd* → cyclo[CH2CHCHCHCHCH]* + H*", "values": "as above"}, {"step": "chd* → chd(g)", "rev-vdW-DF2": [2.94, 2.94, -13.0, -7.6, -3.9], "r²SCAN+rVV10": [3.33, 3.33, -17.1, -11.1, -6.8], "optB88-vdW": [2.88, 2.88, -12.4, -7.2, -3.5], "RPBE": [1.52, 1.52, 2.1, 4.8, 6.7], "log10_prefactor": 18.2}]}, "the_precursor_alone": {"about": "One dose and purge of the precursor on the clean face at 400 °C, in rev-vdW-DF2's simulation.", "gases_given_off_less_taken_up_per_nm2": {"H2(g)": 9.4, "Rh(EtCp)(chd)(g)": -1.9, "C6H6(g)": 0.62, "chd(g)": 0.16, "cyclo[C(CHCH3)CHCHCHCH](g)": 0.13}, "left_on_each_nm2": {"CCHCHCC*": 3.3, "C*": 0.63, "CCHCC*": 0.26, "CCHC*": 0.17, "C2*": 0.14}, "one_of_its_routes": "Rh(EtCp)(chd)(g) → Rh(s) + C6H6(g) + 7/5 CCHCHCC* + 41/10 H2(g)", "steps": [{"step": "Rh(EtCp)(chd)(g) → Rh(EtCp)(chd)*", "values": "as above"}, {"step": "Rh(EtCp)(chd)* → Rh(EtCp)* + chd*", "values": "as above"}, {"step": "Rh(EtCp)* → Rh(cyclo[C(CHCH3)CHCHCHCH])* + H*", "values": "as above"}, {"step": "Rh(cyclo[C(CHCH3)CHCHCHCH])* → Rh* + cyclo[C(CHCH3)CHCHCHCH]*", "values": "as above"}, {"step": "cyclo[C(CHCH3)CHCHCHCH]* → cyclo[C(CHCH2)CHCHCHCH]* + H*", "values": "as above"}, {"step": "cyclo[C(CHCH2)CHCHCHCH]* → cyclo[C(CHCH)CHCHCHCH]* + H*", "values": "as above"}, {"step": "cyclo[C(CHCH)CHCHCHCH]* → cyclo[C(CHCH)CCHCHCH]* + H*", "values": "as above"}, {"step": "chd* → cyclo[CH2CHCHCHCHCH]* + H*", "values": "as above"}, {"step": "cyclo[C(CHCH)CCHCHCH]* → cyclo[C(CHC)CCHCHCH]* + H*", "values": "as above"}, {"step": "cyclo[CH2CHCHCHCHCH]* → C6H6* + H*", "values": "as above"}, {"step": "cyclo[C(CHC)CCHCHCH]* → cyclo[C(CHC)CCCHCH]* + H*", "values": "as above"}, {"step": "cyclo[C(CHC)CCCHCH]* → CCHCHC(C)CHC*", "values": "as above"}, {"step": "CCHCHC(C)CHC* → CCHCHCC* + CHC*", "values": "as above"}, {"step": "C6H6* → C6H6(g)", "rev-vdW-DF2": [2.54, 2.54, -9.5, -4.9, -1.7], "r²SCAN+rVV10": [2.94, 2.94, -13.8, -8.4, -4.6], "optB88-vdW": [2.4, 2.4, -8.0, -3.7, -0.6], "RPBE": [0.98, 0.98, 7.2, 8.9, 10.1], "log10_prefactor": 17.5}, {"step": "CHC* → C2* + H*", "times": "3/5", "values": "as above"}, {"step": "C2* → 2 C*", "times": "3/5", "values": "as above"}, {"step": "CHC* + C* → CCHC*", "times": "2/5", "values": "as above"}, {"step": "CCHC* + C* → CCHCC*", "times": "2/5", "rev-vdW-DF2": [0.58, 1.49, -2.5, 0.2, 2.2], "r²SCAN+rVV10": [0.74, 1.67, -4.4, -1.3, 0.8], "optB88-vdW": [0.57, 1.51, -2.7, 0.1, 2.0], "RPBE": [0.64, 1.52, -2.8, 0.0, 2.0], "bonds_at_the_saddle": "C–C 1.96 Å", "log10_prefactor": 13.3}, {"step": "CCHCC* + H* → CCHCHC*", "times": "2/5", "rev-vdW-DF2": [-0.57, 0.58, 6.7, 7.8, 8.6], "r²SCAN+rVV10": [-0.58, 0.64, 6.1, 7.3, 8.2], "optB88-vdW": [-0.7, 0.6, 6.5, 7.7, 8.5], "RPBE": [-0.71, 0.6, 6.6, 7.7, 8.5], "bonds_at_the_saddle": "C–H 1.64 Å", "log10_prefactor": 13.0}, {"step": "CCHCHC* + C* → CCHCHCC*", "times": "2/5", "rev-vdW-DF2": [0.3, 1.61, -3.7, -0.7, 1.4], "r²SCAN+rVV10": [0.46, 1.79, -5.6, -2.3, 0.0], "optB88-vdW": [0.18, 1.58, -3.4, -0.5, 1.6], "RPBE": [0.21, 1.61, -3.7, -0.7, 1.4], "bonds_at_the_saddle": "C–C 2.03 Å", "log10_prefactor": 13.4}, {"step": "2 H* → H2*, with no saddle by assumption", "times": "41/10", "values": "as above"}, {"step": "H2* → H2(g)", "times": "41/10", "values": "as above"}, {"step": "Rh* → Rh(s)", "values": "as above"}]}, "by_thermodynamics": {"about": "Each reactant's most favourable overall reaction by itself or with the film, whatever its rate, among the calculated solids and this network's gases, by rev-vdW-DF2's free energy at 300 °C.", "Rh(EtCp)(chd)": {"reaction": "Rh(EtCp)(chd)(g) → Rh(s) + 35/4 C(s) + 17/4 CH4(g)", "electronic energy, and free energy at 200, 300 and 400 °C with each gas at 1 bar, in eV": {"rev-vdW-DF2": [-5.1, -7.24, -7.64, -8.02], "r²SCAN+rVV10": [-5.25, -7.4, -7.79, -8.17], "optB88-vdW": [-5.29, -7.44, -7.83, -8.21], "RPBE": [-4.25, -6.39, -6.79, -7.17]}, "agreement": "The functionals agree on the sign at 300 °C, where they differ by up to 1.04 eV, or 14% of its mean size."}, "H2": "none"}, "decomposition_in_the_gas": {"method": "Single points in Gaussian bases in our DFT code, on PBE0-D3(BJ) structures, for the single steps that a search with the learned potential OrbMol-v2 found likeliest. Saddles have transition-state theory's rates, and bonds that break without one a ceiling, from rejoining at every collision. The rates are for 10 Pa of the vapour in 100 Pa of N2, and are forward ones alone, so less is lost where the products rejoin. Surfaces, chains and routes of several steps aren't counted, and can be far faster. Against 5 measured rates of silanes' and aluminium alkyls' eliminations at high pressure, the rates were off by a mean factor of 18.1 in ωB97M-V, 19.8 in PBE0-D3(BJ) and 86.0 in r²SCAN-D4. As free-energy barriers, in ωB97M-V, 8 differences between them of over 0.2 eV (0.68 on average) were 29% off, and 100% had the right sign. So ωB97M-V missed our pass mark (tenfold, with differences under 50% off and 85% right in sign). No transition metal's rate was checked, nor the slowing at low pressure. These rates aren't in the simulation.", "Rh(EtCp)(chd)": {"fastest_at_400_°C": "Rh(EtCp)(chd) → Rh(EtCp) + chd", "doubts": ["A cyclic diene can pass its hydrogens to the metal and on to another ligand, or lose them as H2, in several steps, which the total lacks.", "Some of these results are doubtful; see the notes after them."], "log10 of a ceiling on the calculated channels' forward rate per second at 200, 300 and 400 °C": {"ωB97M-V": [-13.1, -7.1, -2.9], "PBE0-D3(BJ)": [-15.3, -8.9, -4.4], "r²SCAN-D4": [-17.5, -10.7, -6.0], "ωB97M(2)": [-20.3, -13.0, -7.9], "CCSD(T)": [-18.8, -11.8, -6.9]}, "notes_on_the_results": {"doubts": ["The fastest channel, Rh(EtCp)(chd) → Rh(EtCp) + chd, needs a change of spin, so its real rate may be lower by many powers of ten.", "ωB97M-V's energy of Rh(EtCp)(chd) → Rh(EtCp) + chd is 52 kJ/mol below CCSD(T)'s 373 (both electronic), so the main value is unsure."]}}, "H2": {"fastest_at_400_°C": "H2 → 2 H", "log10 of a ceiling on the calculated channels' forward rate per second at 200, 300 and 400 °C": {"ωB97M-V": [-39.8, -31.6, -25.8], "PBE0-D3(BJ)": [-38.0, -30.1, -24.5], "r²SCAN-D4": [-39.4, -31.3, -25.6], "ωB97M(2)": [-39.8, -31.6, -25.8], "CCSD(T)": [-40.2, -31.9, -26.1]}}}}, "simulated_growth": {"about": "Simulated every 25 °C. Growth is the metal's atoms a nm² in the last cycle, and counts from 0.15. It's unlimited, as in chemical vapour deposition, if it's over 30 or if a dose of the precursor by itself still deposits over a quarter as much after 200 to 1,900 s of it, on the shared steps, which lack any traps or routes that this cycle's add. That deposit may then still be changing, by tenfold or more. What one reactant deposits otherwise is named at about that share, and etching is a net loss of the metal. Such rates assume an endless supply of gas. Self-limited growth needn't be saturated, since the cycle may clear the residues that stop a reactant by itself. A window is where growth is self-limited, the metal's share of the deposit is within 9 at.% of the film's, the precursor doesn't go on depositing with its residues, and no foreign solid is named. One is named only if it's favoured at the end of every dose (in unlimited growth, of the precursor's), among the elements and the incomplete set of compounds, nearly all binary, that were calculated. The face also has to hold over one atom a nm² of each of its foreign elements, even if only in whole ligands, so a solid may be favoured within a window too. Of several, the one that gains most for each of its atoms is named, though another may be more stable. Where the cycles swing, and no solid passes that test in all of them, one that passes it in over half of them is named. Wherever growth passed those tests as self-limited, up to five cycles were also run with the precursor's dose 100 times as long, and likewise with that of any co-reactant with Al or Zn. The precursor's part of a deposit is its metal, and that co-reactant's is all the rest. Unless that part was then under 4.5 atoms a nm², or under 7.5 times the usual growth, whole runs followed with the dose 10 and 100 times as long, and one that swings gives its mean. A rise from one length to the next is steep if each usual dose's length adds over 0.15 atoms a nm², and over a quarter of the usual growth. Growth doesn't count as self-limited where that part passes 45 atoms a nm² (80 for the precursor on a metal, with a co-reactant of Si or B, or with one of Al or Zn where the precursor alone deposits under 0.15) with or after a steep rise, even if it then levels off. Where the hundredfold dose gave under 45, but over 13.5 and over 22.5 times the usual growth, a dose 1,000 times as long was run too, which counts only if its own rise is steep. All those runs start from the clean face, which a longer dose can poison sooner, so a rise can be missed. The amounts are given up to 400 °C, and not for the further runs. All four functionals put every checked deposition from a halide, a carbonyl or RuO4 too far uphill, by about half of its enthalpy's mean size, so a lack of growth, or etching, may be false even where they agree.", "doubt": "At 100 and 450 to 650 °C in RPBE the deposit rises in step with the precursor's dose, though the precursor alone deposits almost nothing. That run has only the shared steps, and may crowd the precursor's own O, N or Si differently, so either result may be false. In the model all sites are alike, and each fragment and top has the best place that was found, so on this face every site can act as the step's edge, and the terraces have no paths of their own. As the precursor lands, a ligand already lets go of much of its hold on the metal, so its binding includes that, and its first barriers aren't those of the whole molecule. Whether a search finds such a form is partly chance, and can make similar precursors' binding differ by over 2 eV. The precursor's carbon has no sink in the model's main runs, so any that stays shuts the face, and limits the growth by assumption. A lack of deposition by the precursor alone, or a window's upper end, is therefore no sign that it's stable. In the other limit, if its carbon can also become graphite with no barrier, which may be too easy, the precursor alone first goes on depositing at 275 °C in rev-vdW-DF2. Only bare C atoms and chains become graphite, so any other fragments can jam the face, and delay that by over 100 K. Growth counts as self-limited at 150 to 175 °C in RPBE, though it's unlimited at a lower temperature. Only thresholds tell the two apart, so it may still rise in step with the dose. At 300 °C in rev-vdW-DF2 the cycles don't settle, but swing, and their mean is given. Such swings need the model's uniform layer, and may not be real. Whether rev-vdW-DF2 has a window rests on which adsorbates are assumed to crowd each other.", "rev-vdW-DF2": {"outcomes": {"50 to 175 °C": "no growth of Rh", "200 to 275 °C": "no growth of Rh, with solid C favoured", "300 °C": "self-limited growth, with solid C favoured", "325 to 550 °C": "self-limited growth", "575 to 650 °C": "self-limited growth, with solid C favoured"}, "°C": [100, 150, 200, 250, 300, 350, 400], "Rh in a cycle": [0.013, 0.0058, 0, 0.0074, 1.2, 1.7, 1.8], "Rh from the precursor alone, with no sink for its carbon": [0, 0, 0, 0, 0, 0, 0], "Rh from the precursor alone, if its residues can form solids, and its carbon graphite, with no barrier": [0, 0, 0, 0.0068, 2.9, 3.6, 8.0], "still_changing_in_the_last_cycle": "275 °C", "where_the_layer_swings_from_cycle_to_cycle_so_that_the_last_ones'_mean_is_given": "300 °C", "C left in broken ligands by its first dose": [20, 20, 20, 19, 18, 18, 19], "at_275_°C_where_the_cycles_give_no_growth": {"left_on_each_nm2": {"CCHCHCHC*": 3.5, "CCHC*": 0.3}, "most_limiting_step": "H2* → H2(g), in the dose and purge of Rh(EtCp)(chd). Its barrier on the bare face is 0.59 eV. Made ten times faster both ways, it raises the growth a few cycles later from 0.0014 to 0.062, the most of 25 tried that pile up no residue. Over the last 20 of 200 more cycles the mean growth is 0.068 with that haste, and 0.002 without."}}, "r²SCAN+rVV10": {"outcomes": {"50 to 300 °C": "no growth of Rh", "325 to 650 °C": "self-limited growth"}, "°C": [100, 150, 200, 250, 300, 350, 400], "Rh in a cycle": [0.011, 0.013, 0, 0, 0.047, 1.7, 1.7], "Rh from the precursor alone, with no sink for its carbon": [0, 0, 0, 0, 0, 0, 0], "Rh from the precursor alone, if its residues can form solids, and its carbon graphite, with no barrier": [0, 0, 0.0069, 0, 3.1, 3.1, 4.5], "C left in broken ligands by its first dose": [20, 20, 20, 20, 20, 19, 19], "at_300_°C_where_the_cycles_give_no_growth": {"left_on_each_nm2": {"CCHCHCHC*": 2.6, "CCHC*": 0.83, "CCHCHCC*": 0.33, "C2*": 0.12}, "most_limiting_step": "C2H4* → C2H4(g), in the dose and purge of H2. Its barrier on the bare face is 1.88 eV. Made ten times faster both ways, it raises the growth a few cycles later from 0.047 to 0.1, the most of 24 tried that pile up no residue. Over the last 20 of 200 more cycles the mean growth is 0.13 with that haste, and 0.047 without."}}, "optB88-vdW": {"outcomes": {"50 to 175 °C": "no growth of Rh", "200 to 275 °C": "no growth of Rh, with solid C favoured", "300 °C": "self-limited growth, with solid C favoured", "325 to 650 °C": "self-limited growth"}, "°C": [100, 150, 200, 250, 300, 350, 400], "Rh in a cycle": [0.016, 0.018, 0.0082, 0.014, 0.99, 2.2, 3.5], "Rh from the precursor alone, with no sink for its carbon": [0, 0, 0, 0, 0, 0, 0], "Rh from the precursor alone, if its residues can form solids, and its carbon graphite, with no barrier": [0, 0, 0.015, 0.0076, 4.2, 5.7, 13], "still_changing_in_the_last_cycle": "275 °C", "C left in broken ligands by its first dose": [20, 20, 20, 20, 19, 19, 19], "at_275_°C_where_the_cycles_give_no_growth": {"left_on_each_nm2": {"CCHCHCHC*": 3.0, "CCHC*": 0.49, "CCHCHCC*": 0.35}, "most_limiting_step": "CHCHC* → CHC* + CH*, in the dose and purge of H2. Its barrier on the bare face is 1.28 eV. Made ten times faster both ways, it raises the growth a few cycles later from 0.015 to 0.41, the most of 27 tried that pile up no residue. Over the last 20 of 200 more cycles the mean growth is 0.33 with that haste, and 0.0069 without."}}, "RPBE": {"°C": [100, 150, 200, 250, 300, 350, 400], "Rh in a cycle": [2.1, 1.4, 1.2, 1.6, 1.4, 1.1, 1.1], "Rh from the precursor alone, with no sink for its carbon": [0.024, 0, 1.2, 0.98, 0.9, 0.81, 0.31], "Rh from the precursor alone, if its residues can form solids, and its carbon graphite, with no barrier": [2.1, 0.3, 0.85, 3.4, 7.5, 4.8, 3.2], "atoms a nm² in a cycle with longer doses of Rh(EtCp)(chd)": {"100 °C": {"times as long": [1, 10, 100], "Rh": [2.1, 21, 210]}, "125 °C, where a longer dose's amounts are still changing": {"times as long": [1, 10, 100], "Rh": [1.7, 17, 74]}, "150 °C, where a longer dose's amounts are still changing": {"times as long": [1, 10, 100], "Rh": [1.4, 3.0, 11]}, "175 °C, where a longer dose's amounts are still changing": {"times as long": [1, 10, 100, 1000], "Rh": [1.3, 13, 41, 40]}}, "C left in broken ligands by its first dose": [13, 14, 12, 11, 8.2, 5.0, 4.7]}, "rev-vdW-DF2, if every adsorbate crowds every other": {"50 to 150 °C": "no growth of Rh", "175 to 300 °C": "no growth of Rh, with solid C favoured", "325 to 650 °C": "self-limited growth, with solid C favoured"}}, "one_simulated_cycle": {"about": "Cycle 3 of rev-vdW-DF2's simulation at 375 °C, on each nm². Only the largest amounts are given.", "doses": [{"dose": "Rh(EtCp)(chd)", "gases_given_off_less_taken_up": {"H2(g)": 8.5, "Rh(EtCp)(chd)(g)": -1.7, "C6H6(g)": 0.55, "chd(g)": 0.15, "cyclo[C(CHCH3)CHCHCHCH](g)": 0.065}, "left_after_its_purge": {"CCHCHCC*": 2.8, "CCHC*": 0.67, "C2*": 0.33, "CCHCHCHC*": 0.23, "CCHCC*": 0.12, "C*": 0.078}}, {"dose": "H2", "gases_given_off_less_taken_up": {"H2(g)": -32, "CH4(g)": 17, "C2H4(g)": 0.14}, "left_after_its_purge": {"C*": 1.0}}]}, "simulated_window_up_to_400_°C": {"rev-vdW-DF2": "325 to 400 °C", "r²SCAN+rVV10": "325 to 400 °C", "optB88-vdW": "325 to 400 °C", "RPBE": "150 to 175 °C", "agreement": "All have one, but no temperature is in all of them.", "rev-vdW-DF2, if every adsorbate crowds every other": "none", "what the precursor's own deposition leaves of each window if its carbon can also become graphite with no barrier": {"rev-vdW-DF2": "none", "r²SCAN+rVV10": "none", "optB88-vdW": "none", "RPBE": "150 °C"}, "caveat": "Within rev-vdW-DF2's window, a long dose of the precursor by itself favours solid C. It might go on decomposing on that solid, which the model can't show, so a real window may end far lower.", "solids_within_a_cycle": "At 375 °C rev-vdW-DF2 favours solid C after Rh(EtCp)(chd), by 0.69 eV an atom. The model keeps such atoms on top, for another dose to remove, so a real film may be less pure, or that solid.", "self-limited growth, without the window's other conditions": {"rev-vdW-DF2": "300 to 400 °C", "r²SCAN+rVV10": "325 to 400 °C", "optB88-vdW": "300 to 400 °C", "RPBE": "150 to 175 °C"}}}